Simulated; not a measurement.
{"series": "Responses to fields and strains: Hf0.5Zr0.5O2 with 4 Sc on cation sites and 2 anion vacancies, in a cell of 32 formula units, as a (111) film", "what_changes": "the strain", "about": "These values are gathered from the members' own records, and the series may have further members that aren't given here. A pair of members is compared in the methods that have both. The methods disagree on it if two put it in opposite orders, each by more than any stated margin, and it's otherwise too close to tell if one is within that margin. Signs are counted likewise. A percentage is null where the mean size is within the margin. Agreement between methods doesn't show that they're right.", "quantities": [{"quantity": "the polar phase's static permittivity normal to the film", "methods_and_checks": ["DFT, for one domain at 0 K, from structures that the learned potential PET-MAD proposed. Each functional has its own relaxations. Against measurements, the static permittivity of stress-free cells in r²SCAN+rVV10 had errors of −31 to +145% (8 values) in HfO2 and its alloys and −11 to +27% (6 values) in ZrO2 and its alloys."], "members": [{"member": "-2%", "note": "In every method the polar cell lies 32 to 40% of the way from the pure phase to the tetragonal phase, so its piezoelectric constants can be far from an undistorted one's.", "r²SCAN+rVV10": 32.1, "r²SCAN": 33.7, "PBEsol": 36.0, "LDA": 36.0}, {"member": "0%", "note": "In LDA the polar cell lies 30% of the way from the pure phase to the tetragonal phase, so its piezoelectric constants can be far from an undistorted one's.", "r²SCAN+rVV10": 27.7, "r²SCAN": 26.4, "PBEsol": 28.2, "LDA": 26.8}, {"member": "2%", "note": "In every method the polar cell lies 32 to 33% of the way from the pure phase to the tetragonal phase, so its piezoelectric constants can be far from an undistorted one's.", "r²SCAN+rVV10": 29.2, "r²SCAN": 28.1, "PBEsol": 30.1}], "agreement": {"margin": 0.3, "all methods": {"on_each_member's_sign": {"agree": 3, "disagree": 0}, "on_each_pair's_order": {"agree": 3, "disagree": 0}}, "r²SCAN against r²SCAN+rVV10": {"on_each_member's_sign": {"agree": 3, "disagree": 0}, "on_each_pair's_order": {"agree": 3, "disagree": 0}, "mean_difference": -0.267, "mean_absolute_difference_as_percent_of_the_mean_size": 4.5, "mean_absolute_difference_in_changes_between_members_as_percent_of_their_mean_size": 65.9}, "PBEsol against r²SCAN+rVV10": {"on_each_member's_sign": {"agree": 3, "disagree": 0}, "on_each_pair's_order": {"agree": 3, "disagree": 0}, "mean_difference": 1.77, "mean_absolute_difference_as_percent_of_the_mean_size": 6.0, "mean_absolute_difference_in_changes_between_members_as_percent_of_their_mean_size": 77.3}, "LDA against r²SCAN+rVV10": {"on_each_member's_sign": {"disagree": 0}, "on_each_pair's_order": {"agree": 1, "disagree": 0}, "mean_difference": 1.5, "mean_absolute_difference_as_percent_of_the_mean_size": 8.0, "mean_absolute_difference_in_changes_between_members_as_percent_of_their_mean_size": 109.1}}}, {"quantity": "the polar phase's e33, in C/m²", "methods_and_checks": ["DFT, for one domain at 0 K, from structures that the learned potential PET-MAD proposed. Each functional has its own relaxations. Signs are for an axis along the polarisation, as counted from the fluorite structure. This quantity wasn't checked against measurements in HfO2 or ZrO2."], "members": [{"member": "-2%", "note": "In every method the polar cell lies 32 to 40% of the way from the pure phase to the tetragonal phase, so its piezoelectric constants can be far from an undistorted one's.", "r²SCAN": -0.06, "PBEsol": -0.33, "LDA": -0.46}, {"member": "0%", "note": "In LDA the polar cell lies 30% of the way from the pure phase to the tetragonal phase, so its piezoelectric constants can be far from an undistorted one's.", "r²SCAN": -0.37, "PBEsol": -0.31, "LDA": -0.04}, {"member": "2%", "note": "In every method the polar cell lies 32 to 33% of the way from the pure phase to the tetragonal phase, so its piezoelectric constants can be far from an undistorted one's.", "r²SCAN": -1.24, "PBEsol": -0.55}]}, {"quantity": "the polar phase's d33 with its plane clamped, in pm/V", "methods_and_checks": ["DFT, for one domain at 0 K, from structures that the learned potential PET-MAD proposed. Each functional has its own relaxations. Signs are for an axis along the polarisation, as counted from the fluorite structure. This quantity wasn't checked against measurements in HfO2 or ZrO2."], "members": [{"member": "-2%", "note": "In every method the polar cell lies 32 to 40% of the way from the pure phase to the tetragonal phase, so its piezoelectric constants can be far from an undistorted one's.", "r²SCAN": -2.49, "PBEsol": -2.62, "LDA": -5.69}, {"member": "0%", "note": "In LDA the polar cell lies 30% of the way from the pure phase to the tetragonal phase, so its piezoelectric constants can be far from an undistorted one's.", "r²SCAN": 0.76, "PBEsol": 1.37, "LDA": 1.85}, {"member": "2%", "note": "In every method the polar cell lies 32 to 33% of the way from the pure phase to the tetragonal phase, so its piezoelectric constants can be far from an undistorted one's.", "r²SCAN": 4.97, "PBEsol": 8.03}]}, {"quantity": "the tetragonal phase's static permittivity normal to the film, with its fourfold axis at about 55° to the film's normal", "methods_and_checks": ["DFT, for one domain at 0 K, from structures that the learned potential PET-MAD proposed. Each functional has its own relaxations. Against measurements, the static permittivity of stress-free cells in r²SCAN+rVV10 had errors of −31 to +145% (8 values) in HfO2 and its alloys and −11 to +27% (6 values) in ZrO2 and its alloys."], "members": [{"member": "-2%", "note": "In r²SCAN the tetragonal cell has distorted with the cell's own period, and only 57% of the Hf and Zr that could have eight bonds keep them. That can halve its permittivity. The other methods are in a less distorted form.", "r²SCAN+rVV10": 42.6, "r²SCAN": 29.7, "PBEsol": 44.0, "LDA": 36.4}, {"member": "0%", "r²SCAN+rVV10": 38.0, "r²SCAN": 46.2, "PBEsol": 38.8, "LDA": 36.6}, {"member": "2%", "note": "In every method the tetragonal cell has distorted with the cell's own period, and only 33 to 43% of the Hf and Zr that could have eight bonds keep them. That can halve its permittivity.", "r²SCAN+rVV10": 26.7, "r²SCAN": 26.3, "PBEsol": 27.2, "LDA": 25.2}], "agreement": {"margin": 0.4, "all methods": {"on_each_member's_sign": {"agree": 3, "disagree": 0}, "on_each_pair's_order": {"disagree": 1}}, "r²SCAN against r²SCAN+rVV10": {"on_each_member's_sign": {"agree": 3, "disagree": 0}, "on_each_pair's_order": {"disagree": 1}, "mean_difference": -1.7, "mean_absolute_difference_as_percent_of_the_mean_size": 20.0, "mean_absolute_difference_in_changes_between_members_as_percent_of_their_mean_size": 132.7}, "PBEsol against r²SCAN+rVV10": {"on_each_member's_sign": {"agree": 3, "disagree": 0}, "on_each_pair's_order": {"agree": 3, "disagree": 0}, "mean_difference": 0.9, "mean_absolute_difference_as_percent_of_the_mean_size": 2.5, "mean_absolute_difference_in_changes_between_members_as_percent_of_their_mean_size": 5.7}, "LDA against r²SCAN+rVV10": {"on_each_member's_sign": {"agree": 3, "disagree": 0}, "on_each_pair's_order": {"disagree": 0, "too_close_to_tell": 1}, "mean_difference": -3.03, "mean_absolute_difference_as_percent_of_the_mean_size": 8.5, "mean_absolute_difference_in_changes_between_members_as_percent_of_their_mean_size": 30.2}}}]}